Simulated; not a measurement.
{"formula": "Ca2Sn", "space_group": "Pnma", "property": "point defect", "of": {"defect": "Li on Ca's site", "site": ["Ca", "4c", 0.1574, 0.25, 0.5715]}, "method": {"name": "r²SCAN supercell at one k-point, searched from several starting structures in PBEsol, corrected for its size, and set against HSE06's band edges", "program": "VASP 6.6.1, with our DFT code for the band edges and the permittivity, and pydefect 0.10.1 for the correction", "known_error": "Twenty-four acceptors' levels were 0.26 eV from measured ones on average, and mostly too deep; formation energies were 0.5 eV off for Schottky and Frenkel pairs, nearly all in halides, and a like calculation of neutral oxygen vacancies was 0.8 eV off."}, "notes": ["Only the nearest neighbours are listed, so longer bonds may be left out."], "caution": "Some of these results are doubtful; see the notes after them.", "values": {"host_band_gap_eV": 0.39, "stable_charges": [0, -1], "transition_levels": [{"charges": "0/-1", "above_valence_band_eV": 0.01, "below_conduction_band_eV": 0.38, "kind": "shallow acceptor"}], "formation_energy_with_fermi_level_at_valence_band_top_eV": {"0": 0.23, "-1": 0.24}, "formation_energy_with_fermi_level_in_mid_gap_eV": 0.05, "growth_for_these_energies": {"favours_the_defect": "most", "chemical_potentials_from_elements_at_0_K_eV": {"Li": -0.41, "Ca": -0.79}, "in_equilibrium_with": ["solid LiCaSn from the Materials Project"]}}, "structure": {"cell": {"a": 7.926, "b": 5.067, "c": 9.532}, "sites": [["Ca", "4c", 0.0216, 0.25, 0.1839], ["Ca", "4c", 0.1574, 0.25, 0.5715], ["Sn", "4c", 0.2508, 0.25, 0.8921]], "relaxed_in": "r²SCAN", "starting_structure": "a calculated one from the Materials Project"}, "ground_state": {"method": "r²SCAN", "program": "our DFT code", "energy_above_hull_meV_per_atom": 0, "magnetic_order": "none"}, "notes_on_the_results": {"notes": ["Charges from +1 to −1 were calculated, in a supercell of 48 atoms whose images lie 12.4 Å apart. There, at one mean-value k-point, away from Γ, VASP relaxed nine defect structures with PBEsol, and then, with r²SCAN, the best at each charge that the defect held. A relaxation stops, often at its first step in the second functional, once it is predicted to gain under 4 meV more in the first or 8 meV in the second, and that gain is counted. One that runs out of steps may have up to 50 meV left. The size correction (after Kumagai and Oba) uses a static permittivity of 22 to 26 by axis, from our DFT code's perturbation theory with r²SCAN. That functional gives this crystal a direct gap of only 0.31 eV, so the permittivity is a rough one, from a coarse k-mesh that avoids the points of high symmetry. Of two sites it is on the one that is lowest at a charge of −1, by 0.31 eV in PBEsol. Its other charges were started only there, and on another site its levels may differ.", "Aligned by the mean electrostatic potential, HSE06's valence-band top lies 0.03 eV below r²SCAN's, and its conduction-band bottom 0.04 eV above r²SCAN's, whose gap is 0.32 eV with the supercell's settings. These values leave out spin–orbit coupling, which hardly changes the ground state's gap. Unless it is said below, a deep level stays put while those edges move, so its depth changes by that edge's shift.", "The level (0/−1) is shallow: no deeper state of its hole was found by a search that began in PBEsol, and a hydrogen-like model with a calculated band mass of 0.36 free-electron masses binds it by under 0.01 eV.", "At a charge of −1, it has 4 Sn at 3.08 to 3.14 Å and 8 Ca at 3.55 to 3.74 Å, where Ca had 4 Sn at 3.14 to 3.24 Å and 8 Ca at 3.72 to 3.85 Å.", "With the Fermi level less than 0.15 eV below the conduction-band bottom its energy is below zero, so it would form until it had pushed the Fermi level back.", "The remaining notes are on the crystal's structure and ground state.", "In r²SCAN, a gap as narrow as this crystal's is often half the real one, or less."]}, "run_times": {"this_property": ["Our DFT code, r²SCAN single point (12 atoms, 45 k-points): 11 s on 4 vCPUs (AMD EPYC).", "Our DFT code, HSE06 single point with band energies (12 atoms, 54 k-points, bands at 3 k-points): 4.5 min on 16 vCPUs (AMD EPYC).", "Our DFT code, r²SCAN single point with band energies (12 atoms, 54 k-points, bands at 4 k-points): 12 s on 4 vCPUs (AMD EPYC).", "Our DFT code, r²SCAN DFPT permittivity and Born charges with their ground state (12 atoms, 45 k-points): 3.5 min on 16 vCPUs (AMD EPYC).", "Our DFT code, r²SCAN DFPT Γ-point phonons with their ground state (12 atoms, 45 k-points): 17 min on 16 vCPUs (AMD EPYC).", "pydefect, finite-size charge corrections, 8 runs: 2 s each on 4 vCPUs (AMD EPYC), summing to 16 s.", "Its runs, timed or not, include those on the perfect crystal, and any on an element, but not those behind its hull of competing phases."]}}